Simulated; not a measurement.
{"formula": "S2Cl2", "space_group": "Fdd2", "property": "relaxed structure and formation energy", "method": {"name": "r²SCAN+rVV10", "program": "dft", "known_error": "On crystals of molecules or chains in our tests, it missed measured formation enthalpies by 0.07 eV per atom and volumes by 3% on average. Its competing phases and elements may have used any of our builds. Put on one zero, their energies agreed within 0.13 meV per atom in nine of ten, but about one magnetic run in fifty ended in another state."}, "notes": ["A learned potential took the relaxation's first steps, and DFT finished it. No distortion of lower symmetry was looked for, except any that an order of spins or orbitals brings, so the crystal may be unstable against one.", "The hull is built from a list of measured and predicted phases of these elements, in the same method. Most of those were relaxed by a learned potential and then loosely by DFT, which in a few left the potential's cell as it was.", "The cohesive energy is relative to free atoms, and not to free molecules.", "A label such as S1 counts that element's sites, in the structure's order.", "In a crystal of molecules, the gap in r²SCAN+rVV10 was typically 35 to 45% narrower than by G₀W₀ in our tests."], "structure": {"cell": {"a": 17.045, "b": 21.261, "c": 4.669}, "sites": [["S", "16b", 0.0191, 0.1569, 0], ["S", "16b", 0.0717, 0.3167, 0.714], ["Cl", "16b", 0.0162, 0.416, 0.2231], ["Cl", "16b", 0.1162, 0.0011, 0.2139]], "relaxed_in": "r²SCAN+rVV10", "before_relaxation": {"source": "a measured one from the Crystallography Open Database", "space_group": "Fdd2", "cell": {"a": 17.276, "b": 21.37, "c": 4.762}, "sites": [["S", "16b", 0.0169, 0.1569, 0], ["S", "16b", 0.074, 0.3175, 0.7108], ["Cl", "16b", 0.0183, 0.4144, 0.2327], ["Cl", "16b", 0.1173, 0.003, 0.2172]]}}, "values": {"formation_energy_eV_per_atom": -0.269, "energy_above_hull_meV_per_atom": 0, "cohesive_energy_eV_per_atom": 2.46, "band_gap_eV": 2.85, "gap_is_direct": false, "least_direct_gap_eV": 2.93, "density_g_per_cm3": 2.12, "volume_Å3_per_atom": 26.44, "magnetic_order": "none", "dimensions_of_bonding": 0, "is_polar": true, "nearest_neighbours_Å": {"S–S": 1.93, "S–Cl": 2.1}, "neighbours": {"S1": "1 S at 1.93 Å and 1 Cl at 2.11 Å (S–S–Cl 108°)", "S2": "1 S at 1.93 Å and 1 Cl at 2.10 Å (S–S–Cl 108°)", "Cl1": "1 S at 2.11 Å", "Cl2": "1 S at 2.10 Å"}, "lowest_mixture_of_other_formulas": [{"formula": "SCl4", "space_group": "C2/c", "share_of_atoms": 0.625, "formation_energy_eV_per_atom": -0.347, "structure_is_by_analogy": true}, {"formula": "S", "share_of_atoms": 0.375}], "energy_above_that_mixture_meV_per_atom": -52}, "measured": ["Measured at an unlisted temperature: a = 17.276 Å, b = 21.370 Å and c = 4.762 Å (Kniep et al., Zeitschrift für Naturforschung B 38, 1, 1983; COD 7222749). The relaxed volume is 3.8% smaller. In the measured cell, the relaxed fractional coordinates put every atom within 0.06 Å of its measured place.", "The measured melting point is 197 K (quoted on the web site wiki.potsdam.edu)."], "notes_on_the_results": {"notes": ["The strongest bonds, judged by their lengths, form separate S₂Cl₂ groups, and the shortest contact between those is S–Cl at 3.32 Å.", "The formation energy is relative to orthorhombic S₈ and Cl₂ molecules.", "Another structure of this formula, one built by analogy with a form of SeCl, in space group P2_1/c, lies 4 meV per atom above the crystal, which counts as a tie, and its volume is about 2% larger.", "No moments survive from a start with parallel spins.", "The band gap is indirect, from a point near k = (0, 0, 0.56) to a point near k = (1, 1, 0.13). The least direct gap lies at a point near k = (1, 1, 0.16). Here k is in the reciprocal axes of the conventional cell."]}, "run_times": {"relaxation_and_ground_state": ["r²SCAN+rVV10 single point (16 atoms, 20 k-points, spin-polarised): 21 s on 4 vCPUs (AMD EPYC).", "r²SCAN+rVV10 relaxation, 2 runs (16 atoms): 12 s (135 k-points, 2 steps) and 16 s (20 k-points, 11 steps) on 16 vCPUs (AMD EPYC).", "r²SCAN+rVV10 single point with band energies, 2 runs (16 atoms, 24 k-points): 9 s (bands at 28 k-points) and 14 s (bands at 56 k-points) on 16 vCPUs (AMD EPYC).", "r²SCAN+rVV10 single point with band energies (16 atoms, 24 k-points, bands at 15 k-points): 19 s on 4 vCPUs (AMD EPYC).", "Together these used 16 vCPU-minutes."]}}